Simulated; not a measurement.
{"formula": "Mg2Pt9Sn", "space_group": "P4/mmm", "property": "orbital make-up of the electronic states", "method": {"name": "r²SCAN, with Löwdin's projections of the states", "program": "our DFT code", "known_error": "In our tests on 61 crystals, our DFT code and VASP agreed within 0.05 eV on a centre and 1 point on a share nine times in ten, but another choice of orbitals often changes a share by 10 to 60% of itself, and typically moves a centre by 0.1 eV, or by 0.3 for an early metal's d and 0.7 for a metal's p."}, "notes": ["Our DFT code projects the states on free atoms' orbitals, made orthogonal by Löwdin's method, and our own script averages over energy, so counts and shares are approximate.", "A shell's centre is the mean energy of the middle 80% of its filled states, over all its element's atoms, and its marks are the means around their 10% and 90% points. Its count includes its share of the bonds, so a formally empty shell has one too.", "Energies are from the Fermi level, and states are counted down to −12 eV, or −17 for Sn 5s and Sn 5p. A shell may have gaps between its marks, so its centre is a mean and needn't be a level. Weight in a distant band can pull a mark far out, and the centre too.", "Densities of states are of both spins, and are converged to about 5%, except beside narrow peaks and in dips. Those at the Fermi level are averaged over about 0.1 eV, so beside a steep edge they take in its tail.", "The rest of the states lies in shells that aren't named, such as most elements' outer s, or in no orbital, as between the atoms. Most metals' empty p shells aren't projected on, so their neighbours' counts and shares take in part of that weight.", "These states are calculated without spin–orbit coupling, which would split Pt 5d and Sn 5p."], "values": {"filled_shells": {"Pt 5d": {"electrons_per_atom": 9.0, "centre_eV": -3.3, "lower_mark_eV": -5.6, "upper_mark_eV": -1.1}, "Sn 5s": {"electrons_per_atom": 1.5, "centre_eV": -7.75, "lower_mark_eV": -10.7, "upper_mark_eV": -0.8}, "Sn 5p": {"electrons_per_atom": 2.5, "centre_eV": -5.19, "lower_mark_eV": -7.7, "upper_mark_eV": -1.6}}, "states_at_the_fermi_level_per_eV_per_atom": 0.74, "mean_states_per_eV_per_atom_in_ranges_from_the_fermi_level": {"−1.5 to 0 eV": 0.87, "−0.3 to 0 eV": 0.77, "0 to 0.3 eV": 0.64, "0 to 1.5 eV": 0.28}, "shares_at_the_fermi_level_percent": {"Pt 5d": 79, "Sn 5p": 2, "Sn 5s": 2, "the rest": 17}, "states_at_the_fermi_level_per_eV_per_atom_of_its_element": {"Pt 5d": 0.79, "Sn 5s": 0.14, "Sn 5p": 0.19}}, "structure": {"cell": {"a": 3.954, "c": 11.921}, "sites": [["Mg", "2g", 0, 0, 0.3372], ["Pt", "1c", 0.5, 0.5, 0], ["Pt", "2e", 0, 0.5, 0.5], ["Pt", "2h", 0.5, 0.5, 0.3366], ["Pt", "4i", 0, 0.5, 0.1732], ["Sn", "1a", 0, 0, 0]], "relaxed_in": "r²SCAN", "starting_structure": "a calculated one from the Alexandria database"}, "ground_state": {"method": "r²SCAN", "program": "our DFT code", "energy_above_hull_meV_per_atom": 3, "magnetic_order": "none"}, "notes_on_the_results": {"notes": ["Within 1.5 eV of the Fermi level the density of states, per eV and atom and averaged over about 0.1 eV, is highest (1.62) at the lower end of that range. Within 1.5 eV of the Fermi level it is lowest (0.087) at +1.00 eV."]}, "run_times": {"this_property": ["Our DFT code, r²SCAN single point with density of states (12 atoms, 243 k-points, 1,734-point k-mesh for the density of states): 31 s on 16 vCPUs (AMD EPYC)."]}}